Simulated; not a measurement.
{"title": "On MgF₂(110), one Mg atom takes 2 acac in exchange for the surface's halide", "sort": "ligand exchange", "process": "A model of a step in thermal atomic layer etching. Materials and reagents are varied systematically, so this pair needn't be a known or workable etch.", "surface": "MgF₂(110). The reacting atom is one of the top Mg atoms, chosen for its low coordination. It starts with 5 F as neighbours, of which no F is terminal.", "notation": "Each energy is that of its equation's right side less the left, so it's negative where energy is released. What isn't in square brackets is a gas. acac is acetylacetonate.", "series": [{"series": "On fluorides and fluorinated surfaces, a metal atom takes 2 acac in exchange for the surface's halide", "what_changes": "the surface", "here": "MgF₂(110)"}, {"series": "On the (110) face of a rutile difluoride, a metal atom takes 2 acac in exchange for the surface's halide", "what_changes": "the compound", "here": "MgF₂"}, {"series": "On MgF₂(110), one Mg atom takes 2 of an anionic ligand in exchange for the surface's halide", "what_changes": "the ligand", "here": "acac"}, {"series": "On MgF₂(110), one Mg atom takes one acac after another", "what_changes": "their number", "here": 2}, {"series": "On fluorides and fluorinated surfaces, a metal atom takes as many acac as its valence", "what_changes": "the surface", "here": "MgF₂(110)"}], "method": {"slab": "The slab was cut from the crystal, at r²SCAN+rVV10's lattice, as a stoichiometric and nonpolar one whose ending the learned potential PET-MAD chose. Both its sides were relaxed in r²SCAN+rVV10 before its lowest atoms were held. For this record DFT relaxed all but the 40 held atoms of the slab's 144 (Mg₄₈F₉₆), in a periodic cell of 13.02 by 13.78 Å at 62° (1.58 nm²) that is 30 Å high.", "dft": "Plane-wave PAW DFT in our DFT code, with a cutoff of 570 eV (around which the plane waves fade out), the Γ point alone, Gaussian smearing of 0.02 eV and a dipole correction. Each gas is one molecule in a box, at the same cutoff. Structures were converged on r²SCAN+rVV10's own forces, to 0.03 eV/Å unless a doubt says otherwise, by our optimiser, in which a learned potential only chooses the next point. Each energy is then a single point with a search for lower electronic states, magnetic ones included. The values in HSE06-D3(BJ), rev-vdW-DF2, RPBE and ωB97M-V are such single points on r²SCAN+rVV10's structures, and not those methods' own minima or saddles. RPBE has no dispersion term, so can put a state that dispersion binds, as it does a large adsorbed molecule, far too high.", "search": "Each changed surface was searched with the potential PET-MAD-S 1.6, learned from r²SCAN without spin, with D3(BJ) added, in 144 to 528 relaxations from random starts, short hot dynamics, ligands placed anew and hops of anions. Only forms in which every ligand is whole and bonded to the reacting atom, and no other metal atom has moved by over 1.6 Å, were counted. Those counts include a deeper search, from new starts and with more moves of anions, for the surface with 2 acac on its Mg atom and 2 F fewer and the surface without its Mg atom and 2 F. The vacancy was also searched without the limit on moves. Molecules' shapes and spins were searched with the learned potential OrbMol-v2. DFT relaxed the lowest one or few of each, and its own lowest is given. A lower form may exist.", "crystal": "The bulk crystal is MgF₂ in the space group P4_2/mnm, relaxed in r²SCAN+rVV10, with a 5×5×7 mesh of k-points."}, "known_errors": ["This sort missed our check against the temperatures at which chlorosilanes and TiCl₄ begin to etch fluoride powders, which tests only an order. Over 17 cases, the energy of an atom's whole removal from one flat face in r²SCAN+rVV10 put 28 of 38 like pairs (74%) in the measured order, where the mark was 75% and chance gives 50%. Those cases rest on seven slabs, and no other ligand or sort of surface was tested.", "A search with twice the effort and another seed led DFT to a form of one of the changed surfaces over 0.1 eV lower in 11 of 46 repeated cases (by up to 1.33 eV). Those repeats were made without any deeper search. On halides, slabs with 1.5 to 2.1 times the atoms changed 12 cases' energies by 0.076 eV on average (2.1% of their mean size), and by at most 0.22. VASP, on the same structures and where it found the same total moments, changed 26 cases' energies by 0.035 eV on average (1.3% of their mean size), and by at most 0.18. A finer k-mesh changed 24 cases' energies by 0.007 eV on average (0.2% of their mean size), and by at most 0.08.", "With two or more ligands on the atom, one search alone can miss a far lower form. ", "Molecules and crystals passed our check of the changes between like cases, against measured or tabulated enthalpies, which include the vibrations that these energies lack. r²SCAN+rVV10's mean errors, with their shares of the enthalpies' mean size, were 0.17 eV (5%) for 19 sublimations of halides, 0.10 eV (9%) for 13 gaseous dimers and adducts, 0.31 eV (33%) for 9 gas reactions that each exchange two to four F for Cl (half of it from InF₃ alone) and 0.33 eV (35%) for 4 reactions that form gaseous acetylacetonates. In the first two groups its values mostly lie above the enthalpies. On r²SCAN+rVV10's structures the four shares were 4, 8, 50 and 52% in HSE06-D3(BJ); 11, 10, 39 and 46% in rev-vdW-DF2; 43, 42, 41 and 53% in RPBE; 4, 5, 35 and 24% in ωB97M-V.", "Energies are electronic ones, extrapolated to no smearing, with no zero-point, thermal or entropy terms and no spin–orbit coupling. They hold for this slab and coverage, and the slab's size wasn't varied for this case.", "These are differences between minima. No barrier was calculated, nor any decomposition of the ligands, and each gas is the one written molecule, though some would condense or form larger ones."], "values": [{"quantity": "energy to take up the last ligand from its acid", "definition": "[the surface with 1 acac on its Mg atom and 1 F fewer] + Hacac → [the surface with 2 acac on its Mg atom and 2 F fewer] + HF", "eV": {"r²SCAN+rVV10": 0.22, "HSE06-D3(BJ)": 0.22, "rev-vdW-DF2": 0.3, "RPBE": 1.34, "ωB97M-V": 0.08}, "agreement": "The 4 methods with dispersion agree on the sign, and span 0.22 eV, or 100% of r²SCAN+rVV10's value. RPBE, without dispersion, has the same sign as r²SCAN+rVV10."}, {"quantity": "energy for the atom to leave with its ligands", "definition": "[the surface with 2 acac on its Mg atom and 2 F fewer] → [the surface without its Mg atom and 2 F] + Mg(acac)₂", "eV": {"r²SCAN+rVV10": 4.75, "HSE06-D3(BJ)": 4.55, "rev-vdW-DF2": 4.0, "RPBE": 1.42, "ωB97M-V": 4.68}, "agreement": "The 4 methods with dispersion agree on the sign, and span 0.75 eV, or 16% of r²SCAN+rVV10's value. RPBE, without dispersion, has the same sign as r²SCAN+rVV10."}, {"quantity": "energy for the atom to leave as its plain halide", "definition": "[the starting surface] → [the surface without its Mg atom and 2 F] + MgF₂", "eV": {"r²SCAN+rVV10": 6.21, "HSE06-D3(BJ)": 5.95, "rev-vdW-DF2": 5.42, "RPBE": 4.37, "ωB97M-V": 5.95}, "agreement": "The 4 methods with dispersion agree on the sign, and span 0.79 eV, or 13% of r²SCAN+rVV10's value. RPBE, without dispersion, has the same sign as r²SCAN+rVV10."}, {"quantity": "energy of the whole removal from this site", "definition": "[the starting surface] + 2 Hacac → [the surface without its Mg atom and 2 F] + Mg(acac)₂ + 2 HF", "eV": {"r²SCAN+rVV10": 4.62, "HSE06-D3(BJ)": 4.32, "rev-vdW-DF2": 4.08, "RPBE": 3.16, "ωB97M-V": 4.32}, "agreement": "The 4 methods with dispersion agree on the sign, and span 0.54 eV, or 12% of r²SCAN+rVV10's value. RPBE, without dispersion, has the same sign as r²SCAN+rVV10."}, {"quantity": "energy of the vacancy's healing", "definition": "[the surface without its Mg atom and 2 F] → [the surface without its Mg atom and 2 F, with its other metal atoms free to change sites]", "eV": {"HSE06-D3(BJ)": -0.99, "rev-vdW-DF2": -1.0, "RPBE": -0.99, "ωB97M-V": -1.03}}, {"quantity": "energy of the whole removal from the bulk crystal", "definition": "[one Mg atom's share of the bulk crystal] + 2 Hacac → Mg(acac)₂ + 2 HF", "eV": {"r²SCAN+rVV10": 2.78, "HSE06-D3(BJ)": 2.6, "rev-vdW-DF2": 2.48, "RPBE": 1.83, "ωB97M-V": 2.54}, "agreement": "The 4 methods with dispersion agree on the sign, and span 0.30 eV, or 11% of r²SCAN+rVV10's value. RPBE, without dispersion, has the same sign as r²SCAN+rVV10."}, {"quantity": "energy to take up the last ligand from another reagent", "definition": "[the surface with 1 acac on its Mg atom and 1 F fewer] + Sn(acac)₂ → [the surface with 2 acac on its Mg atom and 2 F fewer] + SnF(acac)", "eV": {"r²SCAN+rVV10": -0.01, "HSE06-D3(BJ)": -0.01, "rev-vdW-DF2": 0.04, "RPBE": 0.77, "ωB97M-V": -0.06}, "agreement": "The 4 methods with dispersion disagree on the sign, and span 0.10 eV."}, {"quantity": "energy of the whole removal from this site by that reagent", "definition": "[the starting surface] + 2 Sn(acac)₂ → [the surface without its Mg atom and 2 F] + Mg(acac)₂ + 2 SnF(acac)", "eV": {"r²SCAN+rVV10": 4.16, "HSE06-D3(BJ)": 3.86, "rev-vdW-DF2": 3.56, "RPBE": 2.03, "ωB97M-V": 4.02}, "agreement": "The 4 methods with dispersion agree on the sign, and span 0.60 eV, or 14% of r²SCAN+rVV10's value. RPBE, without dispersion, has the same sign as r²SCAN+rVV10."}], "notes": ["In the search for the surface with 2 acac on its Mg atom and 2 F fewer, the learned potential met a form 1.08 eV below its own lowest, in which a ligand was no longer bonded to the reacting atom, and which DFT didn't calculate. That form was passed over, so the state may be metastable.", "The energies of leaving and removal are to the vacancy at the atom's own site. Adding the energy of healing gives them once its neighbours have moved."], "states": {"about": "All of these are r²SCAN+rVV10's, unless a key names another method. An atom's number is its place in the cell, and a bonded neighbour is any atom within about 1.3 times the sum of the covalent radii. A slab's gap and edges are those of the whole thin slab at its k-points, surface states and underside included, so they aren't the material's own. Where a molecule has no bound empty level, its LUMO is a state of its box. The dipole is the whole cell's, and is positive where its positive end is on top. Numbers differ from state to state. Positions are those of the reacting atom, its ligands and their bonded neighbours, or of the atoms around a vacancy, with the vacuum along +z.", "each": [{"state": "the starting surface", "formula": "Mg₄₈F₉₆", "bonded_neighbours_Å": {"Mg47": "F111 1.91, F96 1.96, F128 1.96, F121 1.96, F118 1.96"}, "bonds_that_tie_it_to_the_surface_Å": {"Mg47": [1.91, 1.96, 1.96, 1.96, 1.96]}, "bader_charges_e": {"Mg47": 1.8}, "gap_eV": {"r²SCAN+rVV10": 6.8, "HSE06-D3(BJ)": 8.13}, "band_edges_from_the_vacuum_eV": {"r²SCAN+rVV10": {"highest_filled": -9.19, "lowest_empty": -2.39}, "HSE06-D3(BJ)": {"highest_filled": -10.33, "lowest_empty": -2.2}}, "dipole_e_Å": 0.01, "positions_Å": "Mg47 3.25 3.04 13.72; F96 2.03 4.55 13.90; F111 3.25 3.04 11.81; F118 4.48 1.52 13.90; F121 4.49 4.55 13.90; F128 2.03 1.52 13.91"}, {"state": "the surface with 1 acac on its Mg atom and 1 F fewer", "formula": "Mg₄₈C₅H₇O₂F₉₅", "other_starts_relaxed_by_dft_lie_higher_by_eV": [0.19, 0.19], "bonded_neighbours_Å": {"Mg47": "O150 1.94, F96 2.01, F128 2.01, F111 2.01, F118 2.02, F121 2.02"}, "bonds_that_tie_it_to_the_surface_Å": {"Mg47": [2.01, 2.01, 2.01, 2.02, 2.02]}, "ligands'_bonds_to_metal_atoms_Å": ["acac: O144–Mg34 2.03, O144–Mg36 2.03, O150–Mg47 1.94"], "rise_from_its_starting_place_Å": 0.15, "bader_charges_e": {"Mg47": 1.8, "O144": -1.39, "O150": -1.32, "sum over the ligands": -0.86}, "gap_eV": {"r²SCAN+rVV10": 3.9, "HSE06-D3(BJ)": 4.74}, "dipole_e_Å": 0.7}, {"state": "the surface with 2 acac on its Mg atom and 2 F fewer", "formula": "Mg₄₈C₁₀H₁₄O₄F₉₄", "other_starts_relaxed_by_dft_lie_higher_by_eV": [0.0, 0.17], "bonded_neighbours_Å": {"Mg47": "F95 1.99, F117 2.00, F110 2.04, F120 2.08, F127 2.10, O157 2.26, O149 2.40"}, "bonds_that_tie_it_to_the_surface_Å": {"Mg47": [1.99, 2.0, 2.04, 2.08, 2.1]}, "ligands'_bonds_to_metal_atoms_Å": ["acac: O143–Mg34 2.08, O143–Mg36 2.07, O149–Mg47 2.40, O149–Mg48 2.15", "acac: O157–Mg46 2.24, O157–Mg47 2.26, O163–Mg20 2.07, O163–Mg22 2.08"], "rise_from_its_starting_place_Å": 0.11, "bader_charges_e": {"Mg47": 1.8, "O143": -1.37, "O149": -1.32, "O157": -1.33, "O163": -1.37, "sum over the ligands": -1.75}, "gap_eV": {"r²SCAN+rVV10": 3.58, "HSE06-D3(BJ)": 4.41}, "band_edges_from_the_vacuum_eV": {"r²SCAN+rVV10": {"highest_filled": -5.77, "lowest_empty": -2.19}, "HSE06-D3(BJ)": {"highest_filled": -6.24, "lowest_empty": -1.82}}, "dipole_e_Å": 1.41, "positions_Å": "Mg20 0.04 1.48 13.77; Mg22 0.02 4.58 13.82; Mg34 6.49 1.49 13.82; Mg36 6.47 4.59 13.77; Mg46 3.22 0.11 13.78; Mg47 3.26 3.03 13.83; Mg48 3.30 5.96 13.80; F95 1.97 4.53 13.60; F110 3.24 3.04 11.79; F117 4.56 1.53 13.55; F120 4.59 4.54 13.29; F127 1.92 1.51 13.29; O143 6.16 3.07 15.14; C144 6.06 3.11 16.43; C145 7.04 2.26 17.18; C146 5.18 3.91 17.14; C147 4.20 4.81 16.64; C148 3.81 5.98 17.48; O149 3.64 4.70 15.51; H150 6.90 2.32 18.26; H151 8.05 2.59 16.93; H152 6.94 1.23 16.84; H153 5.36 3.97 18.20; H154 4.00 5.82 18.54; H155 2.77 6.25 17.31; H156 4.43 6.83 17.16; O157 2.93 1.53 15.48; C158 2.43 1.45 16.64; C159 2.96 0.36 17.53; C160 1.39 2.27 17.14; C161 0.45 3.00 16.42; C162 -0.57 3.80 17.17; O163 0.34 3.01 15.13; H164 2.44 -0.57 17.26; H165 2.77 0.54 18.58; H166 4.03 0.21 17.34; H167 1.24 2.23 18.21; H168 -0.52 4.83 16.82; H169 -0.43 3.76 18.25; H170 -1.57 3.42 16.92"}, {"state": "Hacac", "formula": "C₅H₈O₂", "bonded_neighbours_Å": {"H1": "O8 1.03"}, "bader_charges_e": {"H1": 0.65, "O8": -1.2}}, {"state": "HF", "formula": "HF", "bonded_neighbours_Å": {"H1": "F2 0.92"}, "bader_charges_e": {"H1": 0.72, "F2": -0.72}}, {"state": "the surface without its Mg atom and 2 F", "formula": "Mg₄₇F₉₄", "other_starts_relaxed_by_dft_lie_higher_by_eV": [0.09, 0.3], "bonded_neighbours_Å": {"F109": "Mg31 1.88, Mg29 1.89", "F94": "Mg47 1.87, Mg22 1.88", "F116": "Mg46 1.85, Mg34 1.88", "F125": "Mg20 1.86, Mg46 1.88", "Mg47": "F94 1.87, F131 1.89, F112 1.94, F97 2.03, F121 2.07", "Mg36": "F130 1.87, F131 1.88, F117 1.92, F119 2.04, F118 2.06", "Mg22": "F94 1.88, F127 1.89, F96 1.94, F126 1.98, F95 2.09", "Mg20": "F125 1.86, F133 1.90, F124 1.94, F126 1.99, F93 2.02"}, "gap_eV": {"r²SCAN+rVV10": 6.23, "HSE06-D3(BJ)": 7.53}, "dipole_e_Å": 0.28, "positions_Å": "Mg20 -0.02 1.34 13.72; Mg22 0.05 4.73 13.71; Mg36 6.48 4.38 13.76; Mg47 3.29 5.99 13.79; F94 1.91 4.73 13.98; F109 3.29 3.06 11.81; F116 4.62 1.34 13.96; F125 1.82 1.34 13.99"}, {"state": "Mg(acac)₂", "formula": "MgC₁₀H₁₄O₄", "bonded_neighbours_Å": {"Mg1": "O16 1.94, O8 1.94, O2 1.94, O22 1.94"}, "bader_charges_e": {"Mg1": 1.77, "O2": -1.32, "O8": -1.32, "O16": -1.32, "O22": -1.32}, "homo_lumo_gap_eV": {"r²SCAN+rVV10": 3.78, "HSE06-D3(BJ)": 4.59}, "positions_Å": "Mg1 8.90 10.74 9.67; O2 10.53 11.62 10.24; C3 10.73 12.88 10.27; C4 12.08 13.31 10.77; C5 9.80 13.85 9.88; C6 8.51 13.57 9.39; C7 7.61 14.72 9.01; O8 8.02 12.41 9.25; H9 12.21 14.39 10.76; H10 12.85 12.85 10.15; H11 12.22 12.93 11.78; H12 10.10 14.88 9.95; H13 7.32 14.60 7.96; H14 8.08 15.69 9.15; H15 6.69 14.66 9.60; O16 9.04 9.39 8.28; C17 8.64 8.19 8.37; C18 8.86 7.34 7.15; C19 8.02 7.63 9.49; C20 7.75 8.31 10.69; C21 7.08 7.58 11.82; O22 8.03 9.53 10.91; H23 8.37 7.81 6.29; H24 8.50 6.32 7.27; H25 9.93 7.32 6.93; H26 7.73 6.59 9.44; H27 6.88 6.54 11.59; H28 6.14 8.09 12.05; H29 7.70 7.65 12.71"}, {"state": "MgF₂", "formula": "MgF₂", "bonded_neighbours_Å": {"Mg1": "F3 1.74, F2 1.74"}, "bader_charges_e": {"Mg1": 1.78, "F3": -0.89}}, {"state": "the surface without its Mg atom and 2 F, with its other metal atoms free to change sites", "formula": "Mg₄₇F₉₄", "bonded_neighbours_Å": {"Mg22": "F95 1.91, F110 1.92, F120 1.97, F117 1.98, F127 1.99", "F110": "Mg22 1.92, Mg29 1.98, Mg31 1.99", "F117": "Mg46 1.95, Mg22 1.98, Mg34 2.05", "F95": "Mg22 1.91, Mg47 1.91", "F127": "Mg46 1.99, Mg22 1.99, Mg20 2.01", "F120": "Mg22 1.97, Mg47 1.97, Mg36 1.98", "Mg20": "F94 1.87, F133 1.90, F126 1.96, F93 2.01, F127 2.01", "Mg24": "F97 1.87, F128 1.90, F100 1.96, F99 2.01, F98 2.01"}, "gap_eV": {"r²SCAN+rVV10": 6.66, "HSE06-D3(BJ)": 7.96}, "dipole_e_Å": 0.46}, {"state": "Sn(acac)₂", "formula": "SnC₁₀H₁₄O₄", "bonded_neighbours_Å": {"Sn1": "O8 2.15, O22 2.15, O2 2.26, O16 2.26"}, "bader_charges_e": {"Sn1": 1.45, "O22": -1.25}}, {"state": "SnF(acac)", "formula": "SnC₅H₇O₂F", "bonded_neighbours_Å": {"Sn1": "F2 1.96, O9 2.13, O3 2.13"}, "bader_charges_e": {"Sn1": 1.44, "F2": -0.76, "O9": -1.25}}]}, "run_times": ["r²SCAN+rVV10 relaxation in our DFT code, with the learned potential PET-MAD choosing the steps, 11 runs (141 to 170 atoms): 34 to 145 s each on 16 vCPUs (AMD EPYC, Intel Xeon).", "r²SCAN+rVV10 single point in our DFT code, with a search for lower electronic states, 11 runs (141 to 170 atoms): 56 to 248 s each on 16 vCPUs (AMD EPYC, Intel Xeon).", "search for low forms with the learned potential PET-MAD and D3(BJ), 7 runs (141 to 170 atoms): 1,245 to 4,536 s each on 16 vCPUs (AMD EPYC, Intel Xeon).", "search for low forms with the learned potential PET-MAD and D3(BJ) (144 atoms): 3,133 s on 32 vCPUs (AMD EPYC).", "rev-vdW-DF2 single point in our DFT code, with a search for lower electronic states, 5 runs (141 to 170 atoms): 37 to 181 s each on 16 vCPUs (AMD EPYC, Intel Xeon).", "RPBE single point in our DFT code, with a search for lower electronic states, 5 runs (141 to 170 atoms): 31 to 80 s each on 16 vCPUs (AMD EPYC).", "HSE06-D3(BJ) single point in our DFT code, with a search for lower electronic states (144 atoms): 17 s on one H100.", "ωB97M-V single point in our DFT code, with a search for lower electronic states, 3 runs (141 to 144 atoms): 32 to 34 s each on one H200.", "HSE06-D3(BJ) single point in our DFT code, with a search for lower electronic states, 2 runs (157 to 170 atoms): 340 to 1,005 s each on 16 vCPUs (AMD EPYC, Intel Xeon).", "ωB97M-V single point in our DFT code, with a search for lower electronic states, 2 runs (157 to 170 atoms): 2,143 to 3,882 s each on 16 vCPUs (Intel Xeon).", "search for a molecule's low forms with the learned potential OrbMol-v2, 6 runs (2 to 29 atoms): 16 to 932 s each on 8 vCPUs (AMD EPYC).", "r²SCAN+rVV10 relaxation of a molecule in our DFT code, with the learned potential OrbMol-v2 choosing the steps, 6 runs (2 to 29 atoms): 12 to 823 s each on 16 vCPUs (AMD EPYC).", "r²SCAN+rVV10 single point of a molecule in our DFT code, with a search for lower electronic states, 4 runs (2 to 16 atoms): 31 to 53 s each on 8 vCPUs (AMD EPYC).", "rev-vdW-DF2 single point of a molecule in our DFT code, with a search for lower electronic states, 4 runs (2 to 16 atoms): 17 to 34 s each on 8 vCPUs (AMD EPYC).", "RPBE single point of a molecule in our DFT code, with a search for lower electronic states, 4 runs (2 to 16 atoms): 9 to 20 s each on 8 vCPUs (AMD EPYC).", "HSE06-D3(BJ) single point of a molecule in our DFT code, with a search for lower electronic states, 3 runs (15 to 29 atoms): 13 to 19 s each on one H200.", "ωB97M-V single point of a molecule in our DFT code, with a search for lower electronic states, 3 runs (15 to 29 atoms): 21 to 29 s each on one H200.", "HSE06-D3(BJ) single point of a molecule in our DFT code, with a search for lower electronic states, 2 runs (2 to 3 atoms): 19 to 21 s each on 8 vCPUs (AMD EPYC).", "ωB97M-V single point of a molecule in our DFT code, with a search for lower electronic states, 2 runs (2 to 3 atoms): 62 to 66 s each on 8 vCPUs (AMD EPYC).", "HSE06-D3(BJ) single point in our DFT code, with a search for lower electronic states, 2 runs (141 atoms): 14 to 17 s each on one H200.", "r²SCAN+rVV10 single point of a molecule in our DFT code, with a search for lower electronic states, 2 runs (29 atoms): 47 to 71 s each on 16 vCPUs (AMD EPYC).", "rev-vdW-DF2 single point of a molecule in our DFT code, with a search for lower electronic states, 2 runs (29 atoms): 32 to 34 s each on 16 vCPUs (AMD EPYC).", "RPBE single point of a molecule in our DFT code, with a search for lower electronic states, 2 runs (29 atoms): 17 to 24 s each on 16 vCPUs (AMD EPYC).", "HSE06-D3(BJ) single point of a molecule in our DFT code, with a search for lower electronic states (29 atoms): 93 s on 16 vCPUs (Intel Xeon).", "ωB97M-V single point of a molecule in our DFT code, with a search for lower electronic states (29 atoms): 369 s on 16 vCPUs (Intel Xeon).", "r²SCAN+rVV10 single point of the bulk crystal in our DFT code, with a search for lower electronic states (6 atoms): 4 s on 16 vCPUs (AMD EPYC).", "rev-vdW-DF2 single point of the bulk crystal in our DFT code, with a search for lower electronic states (6 atoms): 4 s on 16 vCPUs (AMD EPYC).", "RPBE single point of the bulk crystal in our DFT code, with a search for lower electronic states (6 atoms): 3 s on 16 vCPUs (AMD EPYC).", "HSE06-D3(BJ) single point of the bulk crystal in our DFT code, with a search for lower electronic states (6 atoms): 53 s on 16 vCPUs (AMD EPYC).", "ωB97M-V single point of the bulk crystal in our DFT code, with a search for lower electronic states (6 atoms): 18 s on one H200."]}